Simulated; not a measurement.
{"material": "amorphous B₂O₃ on monolayer WSe₂", "family": "amorphous insulators on monolayer channels", "design": {"channel": "WSe2", "host": "B", "guest": null, "share": 0.3, "nitrogen": 0}, "what": "one periodic stack of amorphous B₂O₃ and monolayer WSe₂, with two interfaces", "formula": "W12B62H8O97Se24", "method": "A stack is periodic, with one perfect trigonal prismatic sheet of 12 formula units between the two faces of a film of the insulator. The film was melted and quenched alone by the learned potential PET-MAD, with every mass set to 25 u, and four hydrogens on each face, which extra anions balance (two H₂O in an oxide). Restraints kept it within 21 Å, the anions apart, and each hydrogen on an anion near its face. That potential, with D3's dispersion, laid the sheet on the film and set the stack's height. Then r²SCAN+rVV10 relaxed its atoms for up to about eight steps at Γ, and r²SCAN at one other k-point lined up the sheet and the film's middle by the potentials at their atoms. The insulator's edges are medians over 6 cells of the glass alone, which PET-MAD quenched and r²SCAN relaxed. They are from PBE0 with 1/ε∞ of exact exchange, in one snapshot of PET-MAD's zero-point and 300 K vibrations. The sheet is cut from the 2H crystal, as r²SCAN+rVV10 relaxes that. Its edges are the free sheet's in HSE06, each moved as spin–orbit coupling moves r²SCAN's. The code is our DFT code, but for the crystal, the spin–orbit shifts and the glass's ε∞, which are VASP's.", "check_against_measurements": {"summary": "This method failed its check, against 20 barriers for holes by photoemission on MoS₂ and WS₂ of one or more layers. A change of insulator was 1.31 eV off (root mean square), where 0.5 was allowed and predicting no change gives 1.28. The values were 1.0 eV off, and the worst, one each of TiO₂ and ZnO, 2.5 eV. Three changes of channel on silica were 0.95 eV off, against 0.57. Six conduction edges by internal photoemission were from 0.4 eV too low to 1.4 eV too high. These figures are from before hydrogen was tethered to the anions in the melt. The channel's gap, which the barrier for electrons subtracts, is unchecked, as are the density, the permittivity and the bonds.", "properties": {}}, "caveats": ["The barriers rest on the dipoles of the film's faces, which the potential and the assumed amount of hydrogen set, and the standard errors leave that out. The potential feels no long-range field, and nothing keeps a film unpolarised. So a stack's barriers are for the film's middle, between faces whose own can differ by 2 eV. An insulator that is grown on a sheet may meet it quite differently, and its screening of the sheet's gap isn't included.", "A stack has a gap if r²SCAN gives it over 0.3 eV at its one k-point. The others are averaged in, and the mean is unsound if they are the majority.", "By our own rule, a cell is partly crystallised if its cations' strongest Bragg peak is over half a perfect crystal's. Glassy ones have 0.15 to 0.4 of it, and some lie between.", "The hybrid's gaps of these glasses can miss those of real films by about 2 eV either way. Silica's is 9.9 eV against a measured 8.9 (Afanas'ev and Stesmans, 2000).", "The quick quench leaves defects in some films, such as molecules of water, or silicon with under four anions."], "this_stack": {"electron_barrier_ev": 2.43, "hole_barrier_ev": 6.19, "r2scan_gap_at_one_k_point_ev": 2.312}, "mean_of_all_stacks": {"electron_barrier_ev": 2.712, "hole_barrier_ev": 5.909, "percent_with_a_gap": 100.0}, "partly_crystallised": false, "strongest_bragg_peak_of_the_cations": 0.166, "closest_pair_across_without_hydrogen": {"atoms": "Se–O", "angstrom": 3.15}, "hydrogens_on_no_anion": 0, "quench_ps": 15.0, "structure_from_learned_potential": {"lattice_angstrom": [[11.424, 0.0, 0.0], [-5.712, 9.894, 0.0], [0.0, 0.0, 28.683]], "sites_fractional": [["W", 0.1612, 0.661, 0.0583], ["Se", 0.8275, 0.327, 0.9994], ["Se", 0.8279, 0.3283, 0.114], ["W", 0.3277, 0.9946, 0.0588], ["Se", 0.996, 0.6619, 0.9997], ["Se", 0.9938, 0.6602, 0.116], ["W", 0.1612, 0.1608, 0.0581], ["Se", 0.8283, 0.8272, 0.0001], ["Se", 0.8285, 0.8275, 0.116], ["W", 0.3278, 0.4943, 0.0585], ["Se", 0.9949, 0.1603, 0.9997], ["Se", 0.9949, 0.1622, 0.1157], ["W", 0.4953, 0.8275, 0.0588], ["Se", 0.1625, 0.4953, 0.0], ["Se", 0.1599, 0.4937, 0.1162], ["W", 0.4944, 0.3277, 0.0584], ["Se", 0.1621, 0.9944, 0.0001], ["Se", 0.1606, 0.9945, 0.1163], ["W", 0.6615, 0.6607, 0.0583], ["Se", 0.3282, 0.328, 0.0004], ["Se", 0.3273, 0.3272, 0.1164], ["W", 0.829, 0.9942, 0.0582], ["Se", 0.4949, 0.6612, 0.0006], ["Se", 0.495, 0.6607, 0.1166], ["W", 0.661, 0.1604, 0.0577], ["Se", 0.3287, 0.8285, 0.0012], ["Se", 0.328, 0.8274, 0.1166], ["W", 0.8284, 0.4953, 0.0573], ["Se", 0.4934, 0.1603, 0.0008], ["Se", 0.496, 0.1616, 0.1163], ["W", 0.9951, 0.8277, 0.058], ["Se", 0.6605, 0.4942, 1.0], ["Se", 0.6625, 0.4943, 0.1161], ["W", 0.9952, 0.3279, 0.0574], ["Se", 0.6618, 0.993, 0.0007], ["Se", 0.6629, 0.9957, 0.1162], ["O", 0.9132, 0.7467, 0.4744], ["B", 0.6737, 0.4711, 0.7658], ["O", 0.3177, 0.6647, 0.3075], ["B", 0.765, 0.5412, 0.5417], ["B", 0.561, 0.531, 0.4344], ["B", 0.1935, 0.6031, 0.7346], ["O", 0.4448, 0.4844, 0.4587], ["B", 0.5838, 0.1772, 0.8789], ["O", 0.1205, 0.4661, 0.7359], ["B", 0.3662, 0.1491, 0.5247], ["O", 0.1923, 0.5088, 0.5327], ["B", 0.4545, 0.0707, 0.5854], ["O", 0.7242, 0.1492, 0.7993], ["O", 0.2234, 0.0559, 0.4], ["B", 0.7218, 0.4639, 0.4023], ["O", 0.3308, 0.6625, 0.7262], ["B", 0.8941, 0.9621, 0.8177], ["O", 0.6197, 0.4533, 0.4304], ["O", 0.982, 0.8698, 0.2284], ["B", 0.5061, 0.8412, 0.3734], ["O", 0.6767, 0.0589, 0.605], ["O", 0.1765, 0.2527, 0.7353], ["O", 0.852, 0.2198, 0.2059], ["O", 0.9575, 0.9393, 0.8526], ["O", 0.4662, 0.1701, 0.5557], ["O", 0.5395, 0.1592, 0.8337], ["O", 0.1347, 0.1942, 0.6077], ["B", 0.21, 0.5665, 0.2821], ["O", 0.4311, 0.0936, 0.2593], ["B", 0.2319, 0.7148, 0.6315], ["B", 0.3605, 0.4199, 0.4941], ["O", 0.0097, 0.2873, 0.5157], ["O", 0.5168, 0.4372, 0.6854], ["B", 0.3987, 0.766, 0.6953], ["O", 0.1032, 0.6939, 0.6318], ["O", 0.5772, 0.6638, 0.6898], ["O", 0.5693, 0.7777, 0.3543], ["O", 0.5673, 0.2832, 0.3088], ["B", 0.6919, 0.339, 0.2884], ["O", 0.6166, 0.2231, 0.4661], ["O", 0.1477, 0.2335, 0.3189], ["B", 0.9407, 0.6456, 0.4833], ["B", 0.1837, 0.7279, 0.4755], ["B", 0.8342, 0.5588, 0.626], ["O", 0.9658, 0.2399, 0.7157], ["O", 0.7434, 0.7786, 0.2334], ["B", 0.7551, 0.0643, 0.8227], ["O", 0.7757, 0.4758, 0.2918], ["O", 0.9029, 0.1175, 0.5975], ["O", 0.5032, 0.5466, 0.3429], ["O", 0.511, 0.8682, 0.4198], ["O", 0.7808, 0.1516, 0.5345], ["B", 0.8235, 0.308, 0.2279], ["B", 0.2023, 0.3274, 0.6183], ["B", 0.2218, 0.3593, 0.2997], ["O", 0.516, 0.0638, 0.759], ["B", 0.2468, 0.3094, 0.7746], ["O", 0.5362, 0.8437, 0.6958], ["O", 0.3999, 0.418, 0.5393], ["B", 0.8588, 0.9362, 0.7356], ["O", 0.7873, 0.4247, 0.6335], ["B", 0.4537, 0.4211, 0.6429], ["O", 0.9826, 0.0439, 0.7254], ["B", 0.3535, 0.879, 0.5284], ["B", 0.1999, 0.5227, 0.5802], ["O", 0.0519, 0.6472, 0.4644], ["O", 0.4803, 0.8355, 0.9007], ["O", 0.6182, 0.294, 0.9023], ["O", 0.1417, 0.0843, 0.2607], ["B", 0.0406, 0.1802, 0.7264], ["O", 0.2066, 0.9256, 0.2343], ["O", 0.5806, 0.3385, 0.7628], ["B", 0.3287, 0.9629, 0.2548], ["B", 0.176, 0.811, 0.7282], ["O", 0.5371, 0.4532, 0.6052], ["O", 0.2872, 0.9114, 0.7489], ["O", 0.7779, 0.6811, 0.3012], ["B", 0.6963, 0.6786, 0.2658], ["O", 0.7843, 0.5022, 0.7947], ["O", 0.7595, 0.8874, 0.7032], ["B", 0.6385, 0.1271, 0.6346], ["O", 0.8821, 0.4355, 0.2103], ["O", 0.4395, 0.8813, 0.3427], ["O", 0.8963, 0.6562, 0.6603], ["O", 0.1482, 0.5946, 0.2474], ["O", 0.2815, 0.7476, 0.4434], ["O", 0.6078, 0.6538, 0.4128], ["O", 0.0648, 0.0033, 0.3371], ["O", 0.3214, 0.3794, 0.6417], ["B", 0.5237, 0.4548, 0.5584], ["O", 0.1498, 0.4097, 0.608], ["O", 0.8504, 0.5372, 0.5088], ["O", 0.8405, 0.8786, 0.7791], ["B", 0.095, 0.987, 0.382], ["O", 0.3486, 0.1115, 0.3313], ["O", 0.8164, 0.6005, 0.5836], ["O", 0.2196, 0.7947, 0.5177], ["B", 0.7906, 0.1088, 0.5783], ["O", 0.132, 0.6778, 0.7406], ["O", 0.6326, 0.4912, 0.5301], ["O", 0.3839, 0.3513, 0.7766], ["O", 0.0879, 0.9745, 0.482], ["B", 0.4529, 0.1638, 0.3001], ["B", 0.0162, 0.1173, 0.5839], ["O", 0.3518, 0.4053, 0.2851], ["O", 0.099, 0.8287, 0.6957], ["O", 0.8812, 0.0103, 0.2261], ["B", 0.871, 0.8869, 0.2299], ["O", 0.7745, 0.3829, 0.4106], ["B", 0.112, 0.0345, 0.5243], ["O", 0.3259, 0.7953, 0.6638], ["B", 0.8776, 0.2403, 0.5048], ["B", 0.7734, 0.57, 0.3213], ["O", 0.1851, 0.3252, 0.8126], ["O", 0.7311, 0.2627, 0.264], ["B", 0.626, 0.7985, 0.6983], ["O", 0.3852, 0.9386, 0.5713], ["B", 0.9976, 0.8718, 0.4552], ["B", 0.4938, 0.1969, 0.4499], ["O", 0.7718, 0.5593, 0.3679], ["O", 0.7274, 0.2146, 0.6671], ["O", 0.848, 0.2823, 0.4645], ["O", 0.3921, 0.1825, 0.4789], ["B", 0.0004, 0.3726, 0.7163], ["B", 0.3465, 0.1159, 0.3792], ["B", 0.4413, 0.2792, 0.7613], ["O", 0.9193, 0.4148, 0.6956], ["O", 0.6572, 0.9598, 0.8496], ["O", 0.6697, 0.574, 0.7441], ["O", 0.5636, 0.5791, 0.2619], ["O", 0.9931, 0.8903, 0.4083], ["O", 0.1603, 0.4337, 0.294], ["O", 0.8775, 0.0749, 0.8188], ["B", 0.5886, 0.5595, 0.7065], ["B", 0.3873, 0.0419, 0.7517], ["O", 0.3432, 0.8554, 0.2671], ["O", 0.0085, 0.033, 0.5486], ["O", 0.5876, 0.0759, 0.9029], ["O", 0.3614, 0.1457, 0.7502], ["O", 0.2641, 0.6491, 0.5987], ["O", 0.4652, 0.1722, 0.403], ["B", 0.1231, 0.1089, 0.3065], ["O", 0.2393, 0.0961, 0.5423], ["B", 0.5745, 0.9577, 0.8838], ["B", 0.5937, 0.1257, 0.7964], ["O", 0.2242, 0.3571, 0.4857], ["B", 0.8807, 0.6145, 0.8123], ["O", 0.9689, 0.7115, 0.8333], ["B", 0.111, 0.9615, 0.2416], ["B", 0.4731, 0.5135, 0.2969], ["B", 0.7431, 0.294, 0.4476], ["B", 0.5641, 0.6618, 0.3698], ["O", 0.451, 0.9031, 0.4955], ["B", 0.3696, 0.8019, 0.3057], ["B", 0.1396, 0.3847, 0.5104], ["B", 0.0331, 0.7274, 0.6633], ["B", 0.8108, 0.3502, 0.6662], ["B", 0.4148, 0.8399, 0.4528], ["O", 0.5117, 0.1085, 0.6289], ["H", 0.1892, 0.6907, 0.242], ["H", 0.9736, 0.0832, 0.2244], ["H", 0.8119, 0.1305, 0.2194], ["H", 0.8782, 0.4987, 0.2315], ["H", 0.2426, 0.3573, 0.8394], ["H", 0.9686, 0.8608, 0.8473], ["H", 0.4257, 0.8424, 0.925], ["H", 0.6153, 0.3595, 0.882]]}, "structure_after_r2scan": {"lattice_angstrom": [[11.424, 0.0, 0.0], [-5.712, 9.894, 0.0], [0.0, 0.0, 28.683]], "sites_fractional": [["W", 0.1096, 0.6318, 0.0643], ["Se", 0.7761, 0.2989, 0.0057], ["Se", 0.776, 0.2983, 0.1217], ["W", 0.2772, 0.9666, 0.0645], ["Se", 0.9436, 0.6326, 0.0058], ["Se", 0.9437, 0.6337, 0.1222], ["W", 0.1108, 0.1331, 0.0637], ["Se", 0.7766, 0.7988, 0.0059], ["Se", 0.778, 0.8, 0.1224], ["W", 0.2769, 0.4665, 0.0643], ["Se", 0.9437, 0.1327, 0.0055], ["Se", 0.9443, 0.1331, 0.1215], ["W", 0.4446, 0.7991, 0.0645], ["Se", 0.1106, 0.4662, 0.0058], ["Se", 0.1097, 0.4655, 0.1225], ["W", 0.444, 0.2995, 0.0645], ["Se", 0.1112, 0.9663, 0.0057], ["Se", 0.1105, 0.9671, 0.1221], ["W", 0.6104, 0.6325, 0.0646], ["Se", 0.2782, 0.3004, 0.006], ["Se", 0.2765, 0.2993, 0.1225], ["W", 0.7774, 0.966, 0.064], ["Se", 0.4442, 0.6327, 0.0062], ["Se", 0.4436, 0.6324, 0.1229], ["W", 0.6094, 0.1319, 0.0641], ["Se", 0.2771, 0.7995, 0.0067], ["Se", 0.277, 0.7987, 0.1225], ["W", 0.7769, 0.4663, 0.0641], ["Se", 0.4427, 0.1326, 0.0064], ["Se", 0.4439, 0.1327, 0.1229], ["W", 0.9441, 0.7998, 0.0639], ["Se", 0.61, 0.4662, 0.0061], ["Se", 0.611, 0.4661, 0.1228], ["W", 0.9438, 0.2995, 0.0639], ["Se", 0.6106, 0.9656, 0.0061], ["Se", 0.6112, 0.9663, 0.1226], ["O", 0.9593, 0.7811, 0.4808], ["B", 0.6748, 0.4967, 0.7633], ["O", 0.3539, 0.6518, 0.3164], ["B", 0.7647, 0.5497, 0.5256], ["B", 0.534, 0.4687, 0.4326], ["B", 0.1948, 0.6273, 0.7298], ["O", 0.4067, 0.4014, 0.451], ["B", 0.5277, 0.1589, 0.881], ["O", 0.1217, 0.4894, 0.7295], ["B", 0.3651, 0.157, 0.5203], ["O", 0.2113, 0.5308, 0.5408], ["B", 0.4506, 0.0889, 0.5849], ["O", 0.6931, 0.1355, 0.804], ["O", 0.2493, 0.9946, 0.399], ["B", 0.7155, 0.4292, 0.4006], ["O", 0.3336, 0.6871, 0.7251], ["B", 0.8955, 0.0058, 0.8173], ["O", 0.5937, 0.3948, 0.4214], ["O", 0.0217, 0.8746, 0.2344], ["B", 0.5359, 0.8297, 0.3815], ["O", 0.6706, 0.0704, 0.6065], ["O", 0.1779, 0.2787, 0.7172], ["O", 0.9417, 0.2749, 0.2164], ["O", 0.0005, 0.9991, 0.8351], ["O", 0.4551, 0.1865, 0.5562], ["O", 0.5052, 0.1504, 0.8335], ["O", 0.122, 0.195, 0.6102], ["B", 0.2416, 0.5487, 0.2942], ["O", 0.469, 0.0728, 0.2604], ["B", 0.257, 0.7411, 0.6309], ["B", 0.3439, 0.4109, 0.4893], ["O", 0.0136, 0.3213, 0.5305], ["O", 0.5413, 0.4541, 0.6751], ["B", 0.4088, 0.7919, 0.6955], ["O", 0.1278, 0.7151, 0.6236], ["O", 0.5758, 0.6744, 0.6811], ["O", 0.6007, 0.7637, 0.3661], ["O", 0.5961, 0.265, 0.3106], ["B", 0.718, 0.3389, 0.2882], ["O", 0.6326, 0.2135, 0.4718], ["O", 0.2184, 0.2281, 0.3238], ["B", 0.9581, 0.6616, 0.4769], ["B", 0.1981, 0.7389, 0.4732], ["B", 0.8472, 0.5769, 0.6096], ["O", 0.9634, 0.2655, 0.707], ["O", 0.7932, 0.8165, 0.2484], ["B", 0.7236, 0.0606, 0.8334], ["O", 0.7833, 0.4768, 0.293], ["O", 0.8882, 0.0988, 0.602], ["O", 0.5308, 0.5364, 0.3457], ["O", 0.5343, 0.8585, 0.4276], ["O", 0.7871, 0.1487, 0.5367], ["B", 0.8805, 0.3435, 0.231], ["B", 0.2308, 0.319, 0.6168], ["B", 0.2724, 0.3544, 0.3048], ["O", 0.5016, 0.0765, 0.7569], ["B", 0.2404, 0.3244, 0.759], ["O", 0.5463, 0.86, 0.6964], ["O", 0.4049, 0.4467, 0.5325], ["B", 0.8528, 0.9638, 0.7335], ["O", 0.7981, 0.4435, 0.62], ["B", 0.4789, 0.4244, 0.6325], ["O", 0.9772, 0.0697, 0.722], ["B", 0.3599, 0.8936, 0.5276], ["B", 0.2428, 0.5424, 0.5872], ["O", 0.0673, 0.6545, 0.461], ["O", 0.4339, 0.8158, 0.9025], ["O", 0.5482, 0.2699, 0.9053], ["O", 0.2037, 0.0842, 0.2617], ["B", 0.0383, 0.2043, 0.7158], ["O", 0.2409, 0.9059, 0.2371], ["O", 0.5777, 0.3652, 0.7651], ["B", 0.3634, 0.9423, 0.257], ["B", 0.1707, 0.8325, 0.7208], ["O", 0.5575, 0.4916, 0.5948], ["O", 0.2696, 0.9372, 0.7443], ["O", 0.8111, 0.6889, 0.3106], ["B", 0.7385, 0.7048, 0.2755], ["O", 0.7879, 0.5375, 0.7919], ["O", 0.7657, 0.8879, 0.6991], ["B", 0.6364, 0.1472, 0.6333], ["O", 0.9223, 0.4681, 0.2128], ["O", 0.4762, 0.8708, 0.3484], ["O", 0.9125, 0.6794, 0.6414], ["O", 0.1673, 0.5662, 0.2616], ["O", 0.3004, 0.7509, 0.4449], ["O", 0.5889, 0.6044, 0.4227], ["O", 0.1105, 0.9925, 0.3352], ["O", 0.3485, 0.3256, 0.6289], ["B", 0.5302, 0.4779, 0.5484], ["O", 0.2217, 0.4342, 0.6133], ["O", 0.8421, 0.5462, 0.4894], ["O", 0.8201, 0.9289, 0.7788], ["B", 0.126, 0.9597, 0.3792], ["O", 0.386, 0.0791, 0.3331], ["O", 0.8267, 0.6095, 0.566], ["O", 0.2277, 0.8127, 0.514], ["B", 0.7851, 0.1056, 0.5816], ["O", 0.1314, 0.7, 0.7332], ["O", 0.6295, 0.4989, 0.5171], ["O", 0.3799, 0.3822, 0.763], ["O", 0.0846, 0.0189, 0.4724], ["B", 0.4893, 0.1407, 0.3013], ["B", 0.0094, 0.1235, 0.5842], ["O", 0.3955, 0.4155, 0.2823], ["O", 0.101, 0.8454, 0.6842], ["O", 0.948, 0.0394, 0.232], ["B", 0.9235, 0.9109, 0.2386], ["O", 0.7765, 0.3561, 0.4101], ["B", 0.1129, 0.0743, 0.5158], ["O", 0.3409, 0.8293, 0.6641], ["B", 0.8878, 0.2471, 0.5111], ["B", 0.789, 0.5661, 0.3261], ["O", 0.1624, 0.3109, 0.7966], ["O", 0.7721, 0.2802, 0.2621], ["B", 0.6308, 0.8082, 0.694], ["O", 0.3854, 0.957, 0.5698], ["B", 0.0201, 0.894, 0.4534], ["B", 0.508, 0.1611, 0.452], ["O", 0.7776, 0.5398, 0.3723], ["O", 0.7288, 0.244, 0.6626], ["O", 0.8665, 0.2818, 0.4678], ["O", 0.3961, 0.1444, 0.4757], ["B", 0.0042, 0.3997, 0.7078], ["B", 0.3758, 0.0639, 0.3803], ["B", 0.4405, 0.307, 0.7565], ["O", 0.9297, 0.4459, 0.6845], ["O", 0.6245, 0.9553, 0.8585], ["O", 0.6748, 0.5942, 0.7363], ["O", 0.6057, 0.6093, 0.2674], ["O", 0.015, 0.8815, 0.4059], ["O", 0.2006, 0.4187, 0.3083], ["O", 0.8534, 0.0871, 0.8372], ["B", 0.5979, 0.5758, 0.6972], ["B", 0.377, 0.0635, 0.7484], ["O", 0.3747, 0.8353, 0.2727], ["O", 0.0097, 0.0664, 0.5421], ["O", 0.5232, 0.0544, 0.9052], ["O", 0.3604, 0.1734, 0.746], ["O", 0.3014, 0.6671, 0.6073], ["O", 0.489, 0.1117, 0.4073], ["B", 0.1819, 0.1038, 0.3073], ["O", 0.2422, 0.1406, 0.5324], ["B", 0.5263, 0.9421, 0.8885], ["B", 0.5675, 0.1214, 0.7982], ["O", 0.2096, 0.3727, 0.4867], ["B", 0.8913, 0.6609, 0.7941], ["O", 0.9889, 0.7742, 0.7979], ["B", 0.1557, 0.9557, 0.2437], ["B", 0.5109, 0.5234, 0.2982], ["B", 0.7554, 0.2804, 0.4498], ["B", 0.5776, 0.6381, 0.3781], ["O", 0.4626, 0.9089, 0.4985], ["B", 0.4048, 0.7883, 0.3118], ["B", 0.1436, 0.4081, 0.5183], ["B", 0.0472, 0.7474, 0.6506], ["B", 0.8184, 0.3769, 0.6565], ["B", 0.4329, 0.8404, 0.4566], ["O", 0.5094, 0.1285, 0.6279], ["H", 0.2015, 0.6588, 0.2524], ["H", 0.04, 0.1024, 0.2232], ["H", 0.9002, 0.1834, 0.2281], ["H", 0.8843, 0.5158, 0.2285], ["H", 0.2086, 0.3347, 0.8261], ["H", 0.0148, 0.931, 0.8199], ["H", 0.3705, 0.8152, 0.9249], ["H", 0.5495, 0.3384, 0.8855]]}, "definitions": "The barrier for holes is the channel's valence edge less the insulator's, and that for electrons is the insulator's conduction edge less the channel's. By our own rule, the glass's valence edge passes over one filled level for every 20 anions, which in oxides usually puts it 0.2 to 0.7 eV under the highest, and with nitrogen can put it further. Its conduction edge passes over up to as many empty levels that are spread over fewer than ten atoms.", "run_times": ["r²SCAN and HSE06 on the channel in our DFT code, 2 runs (3 to 12 atoms): 24 to 45 s each on 16 vCPUs (AMD EPYC, Intel Xeon).", "melt, quench and vibrations of the glass with PET-MAD, 6 runs (130 atoms): 1,594 to 1,760 s each on 4 vCPUs (Intel Xeon).", "r²SCAN relaxation of the glass in our DFT code, 6 runs (130 atoms): 505 to 1,236 s each on 16 vCPUs (AMD EPYC, Intel Xeon).", "levels of the glass in our DFT code, once with HSE06 and twice with dielectric-dependent PBE0, 6 runs (130 atoms): 222 to 370 s each on 16 vCPUs (AMD EPYC, Intel Xeon).", "melt and quench of the film with PET-MAD, 16 runs (167 atoms): 1,559 to 3,298 s each on 4 vCPUs (AMD EPYC, Intel Xeon).", "relaxation of the sheet on the film with PET-MAD and D3, 16 runs (203 atoms): 525 to 1,056 s each on 4 vCPUs (AMD EPYC).", "r²SCAN+rVV10 relaxation of the stack in our DFT code, 16 runs (203 atoms): 72 to 227 s each on 16 vCPUs (AMD EPYC, Intel Xeon)."]}